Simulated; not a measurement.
{"property": "capture of carriers at a defect's level", "host": "4H-SiC", "formula": "SiC", "space_group": "P6_3mc", "defect": "an interstitial Rh", "symbol": "Rh_i", "level": "(+3/+2)", "series": ["Capture at the levels of Rh_i in 4H-SiC", "Capture at the (+3/+2) level of Rh_i in 4H-SiC, alone and with a neighbouring defect", "Capture at the (+3/+2) level of interstitials in 4H-SiC", "Capture at the (+3/+2) level of interstitial Rh, in several hosts"], "method": "Every value is calculated by DFT, and not measured, in our plane-wave PAW DFT code. Each is under its method's name: the screened hybrid HSE06; DD-r²SCAN, which is r²SCAN with a share of 1/ε∞ = 0.151 of unscreened exact exchange; the middle-range hybrid HISS; or plain r²SCAN, whose gap is too narrow. The cell has 160 sites, on r²SCAN's lattice, with a shifted 2×2×2 k-mesh and smooth cutoffs centred on 390 eV (HSE06 and HISS) and 450 eV (DD-r²SCAN and r²SCAN). Each charge's start came from a search of many sites, shapes and spins in r²SCAN and HSE06. HSE06 relaxed those starts. To find two states that a downhill path joins, one charge's structure is then given the other charge and relaxed. Each method relaxed both states at those spins, and followed each along the line through the minima, with closed shells kept unpolarised. Lower electronic states were searched for at both minima's structures, and not at the other points. The points take a looser SCF tolerance than the default, which moved a test's energy by under 0.2 meV. Where the carrier leaves its orbital on the defect, the difference of the two curves is extended as a straight line. Levels have Kumagai and Oba's correction (Phys. Rev. B 89, 195205), and count from that method's own band edges. The ions beyond the cell are added, as a second vibration that a point charge displaces, to the relaxation energies, Huang–Rhys factors, light, barriers and cross-sections. Cross-sections follow Alkauskas, Yan and Van de Walle (Phys. Rev. B 90, 075202), on each method's anharmonic curves. All take HSE06's electron–phonon coupling with the bands within 26 meV of the edge, uncorrected for the cell's charge, and a point charge's Sommerfeld factor at HSE06's harmonic mean mass. That analysis is by our own code. There is no spin–orbit coupling, dispersion term, vibrational entropy or narrowing of the gap by vibrations.", "lab_check": {"result": "This kind missed most of the marks that were set before it was compared with measurements. Only its levels passed. The figures are HSE06's, mostly for Si, Ge and GaN, and no gate oxide or silicon nitride was checked.", "levels": "Passed in HSE06 and DD-r²SCAN, and missed in the other two. 55 of 57 were found, and missed by 0.13 eV on average (10% of the gap), and by up to 0.67. DD-r²SCAN's missed by 0.13, HISS's by 0.18 and r²SCAN's by 0.28. Differences within a host missed by 0.14 eV, which is 90% of their mean size, though those over 0.2 eV had the right sign in 93% of pairs. The only three in oxides (Ga₂O₃ and ZnO) were all about 0.4 eV too shallow (34 to 71% of their depth). HSE06's gaps of GaN and AlN are 8% too narrow, and the other hybrids' 5 to 16% too wide. Oxides' gaps may be further off.", "relaxation_energies": "Missed. 20 were too large by 0.17 eV on average (53% of the measured mean), as an offset and not a factor, and the other hybrids' were larger still. In GaN about 0.07 eV of that comes from how the measured ones are defined. Changes within a host were good to 28%, and those over 0.1 eV had the right sign in 96% of pairs. Ten phonon energies were 37% too low, largely as they leave out the ions beyond the cell.", "light": "Missed. All 16 energies were too low, by 0.45 eV on average (17%; DD-r²SCAN's missed by 12% and HISS's by 11%) and by up to 1.3 in ZnO, though changes over 0.2 eV within a host all had the right sign. Ten widths in GaN were within 11% on average, but their order was unreliable.", "cross_sections": "Missed badly. 30 of 44 got a value. The 16 that release under three times their relaxation energy were off by a median factor of 10, and by up to 10⁵. The other 14 were off by a median factor of about 6,000, and by up to 10¹⁰ or more, nearly all too low, as were all 7 at attractive centres.", "barriers": "Missed. The cross-sections' own had a value for only 11, which missed by 0.02 eV on average, or as much as their size. Of the 16 classical barriers on the curves, 8 were under 0.1 eV, and the rest were 0.12 to 2.3 eV. So a high barrier or a small cross-section here doesn't show that the real capture is slow."}, "known_error": "A random sample, of 69 levels of 25 defects, was repeated in HSE06 in a cell about twice as large, at one k-point. In gaps over 2 eV the levels moved by 0.3% of the gap on average, the relaxation energies by 1.5% of their mean and the barriers by 5% of theirs. In narrower gaps those were 1.3%, 7% and 27%, the last mostly in a few cases. Cross-sections typically moved under twofold, but at worst by over 10⁵ (in Ge). By the later, fuller set of those repeats, about one in nine distances between the minima, and one in seven Huang–Rhys factors, moved by 10% or more. Searching 26 crossings in all coordinates changed their barriers by about 20% of their mean, and lowered 5 by over 0.1 eV. In a small cell, VASP's HSE06 repeated 172 sums of the two relaxation energies to 0.3% of their mean in the wider gaps, and to 0.5% in the narrower. In one more it ended in another electronic state, and was 55% higher. A barrier that rests on an extended curve is rough. Searching 47 defects again, with three times the random moves, found a state that was over 0.1 eV lower at 5 of their 154 stable charges (3%), all in oxides.", "definitions": "Q is the mass-weighted distance along the straight line from the higher charge's minimum (x = 0) to the lower's (x = 1). A charge's relaxation energy is its energy at the other's structure above its own minimum. Its phonon energy is from the cell's curvature along Q about that minimum, and its Huang–Rhys factor counts the phonons in its relaxation. A barrier on the curves is the least classical energy at which the two states meet, with the carrier at its band's edge. Tunnelling or a crossing off the line can make a real activation energy far lower, and a repulsive centre's field adds to it. Marcus's is (released − λ)²/4λ, for the mean relaxation energy λ, where the two are within twofold. A capture is inverted if it releases more than the final charge's relaxation energy. Light's energies are vertical ones, between the level and that band's edge. They're given where they lie in the gap and both charges keep the carrier on the defect, and don't show that it glows. A width is at half height, for a Gaussian. It takes one vibration along the line for all those in the cell, and so is narrower than they would give wherever soft and stiff ones both take part. A cross-section is for direct capture by many phonons alone, into one final structure, and is the coefficient over √(3kT/m), with the density-of-states mass. It leaves out capture through excited or hydrogen-like states, other vibrations, Auger capture and light, so a real one can be far larger. The carrier is taken to be in its band, though many oxides trap holes by themselves. A host's atom between the sites, with an empty site beside it, has sometimes just swung aside by about 1 Å, with its bonds whole. A small v is a vacancy.", "band_gap_eV": {"HSE06": 3.14, "DD-r²SCAN": 3.5, "HISS": 3.68, "r²SCAN": 2.61}, "level_above_valence_band_eV": {"HSE06": 0.62, "DD-r²SCAN": 0.71, "HISS": 0.77, "r²SCAN": 0.32}, "distance_between_the_minima_u½Å": {"HSE06": 0.95, "DD-r²SCAN": 0.94, "HISS": 0.96, "r²SCAN": 0.91}, "longest_move_of_an_atom_Å": {"HSE06": 0.1, "DD-r²SCAN": 0.1, "HISS": 0.1, "r²SCAN": 0.09}, "part_of_each_relaxation_energy_from_ions_beyond_the_cell_eV": 0.09, "states": [{"charge": 3, "net_spin_μB": 0, "structure_in_HSE06": "One Rh lies between the sites, with 6 C at 2.15 to 2.19 Å and 6 Si at 2.18 to 2.67 Å. Only an atom's twelve nearest neighbours are counted, and others may be as near as the last.", "relaxation_energy_eV": {"HSE06": 0.44, "DD-r²SCAN": 0.44, "HISS": 0.49, "r²SCAN": 0.39}, "phonon_energy_meV": {"HSE06": 58, "DD-r²SCAN": 59, "HISS": 62, "r²SCAN": 56}, "Huang_Rhys_factor": {"HSE06": 6.8, "DD-r²SCAN": 6.8, "HISS": 7.3, "r²SCAN": 6.1}}, {"charge": 2, "net_spin_μB": 1, "structure_in_HSE06": "One Rh lies between the sites, with 6 C at 2.16 to 2.32 Å and 6 Si at 2.16 to 2.65 Å. Only an atom's twelve nearest neighbours are counted, and others may be as near as the last.", "relaxation_energy_eV": {"HSE06": 0.4, "DD-r²SCAN": 0.41, "HISS": 0.46, "r²SCAN": 0.35}, "phonon_energy_meV": {"HSE06": 54, "DD-r²SCAN": 55, "HISS": 59, "r²SCAN": 52}, "Huang_Rhys_factor": {"HSE06": 6.5, "DD-r²SCAN": 6.5, "HISS": 7.1, "r²SCAN": 5.8}}], "electron_capture": {"reaction": "Rh_i(+3) + e⁻ → Rh_i(+2)", "centre": "attractive", "energy_released_eV": {"HSE06": 2.52, "DD-r²SCAN": 2.79, "HISS": 2.91, "r²SCAN": 2.29}, "barrier_rests_on_an_extended_curve_in": "HSE06, DD-r²SCAN, HISS and r²SCAN", "barrier_on_the_curves_eV": {"HSE06": "over 2.5", "DD-r²SCAN": "over 2.5", "HISS": "over 2.5", "r²SCAN": "over 2.5"}, "Marcus's_barrier_eV": {"HSE06": "over 2.5", "DD-r²SCAN": "over 2.5", "HISS": "over 2.5", "r²SCAN": 2.49}, "emitted_light_eV": {"HSE06": 2.12, "DD-r²SCAN": 2.39, "HISS": 2.45, "r²SCAN": 1.94}, "its_width_at_0_K_eV": {"HSE06": 0.35, "DD-r²SCAN": 0.35, "HISS": 0.38, "r²SCAN": 0.34}, "absorbed_light_that_frees_the_carrier_eV": {"HSE06": 2.97, "DD-r²SCAN": 3.24, "HISS": 3.4}, "doubts_on_the_cross_section": "In HSE06 the capture releases over three times its relaxation energy, where one vibration gives far too little, and other routes usually take over. An attractive centre often captures much faster through its hydrogen-like states.", "direct_multiphonon_cross_section_at_300_K_cm²": {"HSE06": "under 1e-24", "DD-r²SCAN": "under 1e-24", "HISS": "under 1e-24", "r²SCAN": "under 1e-24"}, "in_HSE06": {"coupling_eV_per_u½Å": 0.11, "coupling_taken_at": "Rh_i(+2)", "Sommerfeld_factor_at_300_K": 28.0}}, "hole_capture": {"reaction": "Rh_i(+2) + h⁺ → Rh_i(+3)", "centre": "repulsive", "energy_released_eV": {"HSE06": 0.62, "DD-r²SCAN": 0.71, "HISS": 0.77, "r²SCAN": 0.32}, "barrier_on_the_curves_eV": {"HSE06": 0.02, "DD-r²SCAN": 0.04, "HISS": 0.04, "r²SCAN": 0.0}, "Marcus's_barrier_eV": {"HSE06": 0.02, "DD-r²SCAN": 0.05, "HISS": 0.05, "r²SCAN": 0.0}, "emitted_light_eV": {"HSE06": 0.17, "DD-r²SCAN": 0.26, "HISS": 0.28}, "absorbed_light_that_frees_the_carrier_eV": {"HSE06": 1.02, "DD-r²SCAN": 1.12, "HISS": 1.23, "r²SCAN": 0.67}, "no_cross_section": "No usable electron–phonon coupling was obtained."}, "agreement_between_methods": {"the_level_lies": {"in the gap's lower half": "HSE06, DD-r²SCAN, HISS and r²SCAN"}, "the_lower_barrier_on_the_curves_is": {"the hole's": "HSE06, DD-r²SCAN, HISS and r²SCAN"}, "the_electron's_capture_is": {"inverted": "HSE06, DD-r²SCAN, HISS and r²SCAN"}, "the_hole's_capture_is": {"inverted": "HSE06, DD-r²SCAN and HISS", "not inverted": "r²SCAN"}, "range_of_λ_among_the_hybrids_as_percent_of_its_mean": 12}, "atoms_in_HSE06": {"orbital_that_takes_the_carrier": "By Löwdin's projections at x = 0.5 and one k-point, which can make like atoms differ, it has 37% on Rh1 (mostly d), 10% on C5 (mostly p) and 8% on C3 (mostly p), and 3% on the half of the atoms that is furthest from the defect.", "bonds_and_near_distances_that_change_most_Å_from_+3_to_+2": ["C5–Rh1 2.189 → 2.321", "C3–Si7 1.931 → 1.862", "C3–Rh1 2.155 → 2.218", "Si6–C5 1.939 → 1.888", "Si4–Rh1 2.672 → 2.625", "Si5–C5 1.924 → 1.878"], "columns": "atom | place at x = 0, in Å from the defect's middle | move to x = 1, in Å | moments at x = 0 and 1, in μB | Bader charges likewise", "nearest_atoms": ["Rh1 | 0.00 0.00 0.00 | -0.02 0.01 0.03 | 0.00 0.51 | 0.10 -0.06", "C1 | 1.53 0.88 1.23 | 0.01 0.00 0.01 | 0.00 0.01 | -2.57 -2.61", "C2 | 0.00 -1.77 1.23 | 0.00 -0.01 0.01 | 0.00 0.01 | -2.58 -2.61", "C3 | -1.54 0.88 1.23 | -0.08 0.04 0.04 | 0.00 0.06 | -2.58 -2.67", "Si1 | -1.77 1.01 -0.76 | 0.00 0.00 0.03 | 0.00 0.02 | 2.80 2.78", "Si2 | -0.01 -2.04 -0.76 | 0.04 0.04 -0.01 | 0.00 0.02 | 2.80 2.77", "Si3 | 1.77 1.02 -0.76 | -0.01 -0.06 -0.01 | 0.00 0.02 | 2.80 2.77", "C4 | 0.00 1.77 -1.29 | 0.00 0.00 0.00 | 0.00 0.01 | -2.48 -2.52", "C5 | 1.53 -0.89 -1.29 | 0.07 -0.04 -0.06 | 0.00 0.09 | -2.48 -2.62", "C6 | -1.53 -0.89 -1.29 | 0.00 0.00 0.00 | 0.00 0.01 | -2.49 -2.53", "Si4 | 0.00 1.85 1.92 | -0.02 -0.01 -0.01 | 0.00 0.01 | 2.85 2.84", "Si5 | 3.10 -1.79 -0.64 | 0.02 -0.01 -0.03 | 0.00 0.02 | 2.85 2.87", "Si6 | 1.53 -0.89 -3.23 | 0.03 -0.02 -0.01 | 0.00 0.02 | 2.86 2.88", "Si7 | -3.12 1.80 1.85 | -0.02 0.01 0.02 | 0.00 0.03 | 2.86 2.88"]}, "curves_in_HSE06": {"columns": "x | Q in u½Å | the cell's energy in eV above its own minimum, of Rh_i(+3) | of Rh_i(+2). Brackets mark a point that the curve leaves out, as one charge's electrons are changing their state there or before it, and a dash one that wasn't obtained.", "points": ["-2.52 | -2.40 | 2.619 | –", "-1.88 | -1.79 | 1.414 | –", "-1.26 | -1.20 | 0.611 | –", "-0.62 | -0.59 | 0.145 | (0.617)", "0.00 | 0.00 | 0.000 | 0.314", "0.25 | 0.24 | 0.023 | 0.179", "0.50 | 0.48 | 0.090 | 0.080", "0.75 | 0.71 | 0.201 | 0.020", "1.00 | 0.95 | 0.354 | 0.000", "1.66 | 1.58 | 0.950 | 0.142", "2.36 | 2.24 | 1.857 | 0.603", "3.06 | 2.91 | (3.008) | 1.402", "3.80 | 3.62 | (4.314) | 2.598"]}, "host_crystal": {"primitive_cell_Å": ["3.0779 0.0000 0.0000", "-1.5390 2.6655 0.0000", "0.0000 0.0000 10.0772"], "supercell_matrix": [[0, 4, 0], [2, -1, -1], [-5, -2, 0]], "nearest_image_Å": 12.3, "means_over_directions_in_r²SCAN": {"optical_permittivity": 6.64, "static_permittivity": 10.0, "mean_longitudinal_optical_phonon_meV": 121}, "masses_of_one_band_and_valley_in_HSE06": {"electron": {"density_of_states": 0.35, "harmonic_mean": 0.34}, "hole": {"density_of_states": 1.6, "harmonic_mean": 0.68}}}, "run_times": ["HSE06 relaxation and search for lower electronic states in our DFT code, 3 runs (161 atoms): 21 to 24 s each on one H100.", "HSE06 in our DFT code: both charges' relaxations, the points of both curves, and the searches for lower electronic states (161 atoms): 201 s on one H100.", "HSE06 relaxation of the perfect supercell, and band edges in the primitive cell, in our DFT code (160 atoms): 12 s on one H200.", "HSE06 electron–phonon couplings with the band edges in our DFT code (161 atoms): 79 s on one H100.", "DD-r²SCAN in our DFT code: both charges' relaxations, the points of both curves, and the searches for lower electronic states (161 atoms): 249 s on one H100.", "DD-r²SCAN relaxation of the perfect supercell, and band edges in the primitive cell, in our DFT code (160 atoms): 13 s on one H200.", "HISS in our DFT code: both charges' relaxations, the points of both curves, and the searches for lower electronic states (161 atoms): 233 s on one H100.", "HISS relaxation of the perfect supercell, and band edges in the primitive cell, in our DFT code (160 atoms): 33 s on one H200.", "r²SCAN in our DFT code: both charges' relaxations, the points of both curves, and the searches for lower electronic states (161 atoms): 1,538 s on 32 vCPUs (AMD EPYC 9755).", "r²SCAN relaxation of the perfect supercell, and band edges in the primitive cell, in our DFT code (160 atoms): 23 s on 32 vCPUs (AMD EPYC)."]}